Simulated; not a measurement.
{"formula": "Cd2GeSiP4", "space_group": "I-4", "property": "point defect", "of": {"defect": "Si on Ge's site"}, "method": {"name": "DD-RSH-CAM supercell at one k-point, with the atoms held where r²SCAN left them after a search in PBEsol, and corrected for its size", "program": "VASP 6.6.1, with our DFT code for the band gap and the permittivities, and pydefect 0.10.1 for the correction", "known_error": "This sort of defect wasn't checked systematically, but donors' levels deeper than 0.1 eV were 0.4 eV from measured ones on average, and anion vacancies' 0.2 eV."}, "notes": ["Charges from +2 to −2 were calculated, in a supercell of 48 atoms whose images lie 10.5 Å apart. There, at one mean-value k-point, away from Γ, VASP relaxed 17 defect structures with PBEsol, and then, with r²SCAN, the best at each charge that the defect held. A relaxation stops, often at its first step in the second functional, once it is predicted to gain under 4 meV more in the first or 8 meV in the second, and that gain is counted. One that runs out of steps may have up to 50 meV left. The size correction (after Kumagai and Oba) uses a static permittivity of 12.5 to 12.8 by axis.", "An electron that might trap itself beside it wasn't sought. Only the nearest neighbours are listed, so longer bonds may be left out.", "The remaining notes are on the crystal's structure and ground state.", "The gap in r²SCAN is typically 20 to 30% too narrow, by our tests."], "values": {"host_band_gap_eV": 2.09, "stable_charges": [0], "transition_levels": []}, "structure": {"cell": {"a": 5.728, "c": 10.65}, "sites": [["Cd", "2a", 0, 0, 0], ["Cd", "2c", 0, 0.5, 0.25], ["Ge", "2b", 0, 0, 0.5], ["Si", "2d", 0, 0.5, 0.75], ["P", "8g", 0.2101, 0.2561, 0.628]], "relaxed_in": "r²SCAN", "starting_structure": "a calculated one from the Open Quantum Materials Database"}, "ground_state": {"method": "r²SCAN", "program": "our DFT code", "energy_above_hull_meV_per_atom": 0, "magnetic_order": "none"}, "notes_on_the_results": {"notes": ["VASP then ran DD-RSH-CAM on one of the defect's structures and on the perfect cell, with the atoms held. Those are the states that were stable in r²SCAN or might become so, and the hybrid hasn't tested any other charge. The valence-band top is the perfect cell's highest level, moved by r²SCAN's step from its k-point to the true top, and the gap of 2.1 eV is DD-RSH-CAM's by our DFT code. DD-RSH-CAM's share of exact exchange falls from 100% at short range to 10% at long range, which is the inverse of the crystal's electronic permittivity, and is half way between at 0.4 Å.", "The defect is neutral at every Fermi level, with no level found in the gap. No positive state was found to be stable in the gap. No negative state was found to be stable in the gap.", "Counting from the valence-band top, the study from r²SCAN's energies, in HSE06's gap of 2.1 eV, has no level in the gap.", "At a charge of 0, it has 4 P at 2.26 Å, where Ge had 4 P at 2.34 Å."]}, "run_times": {"this_property": ["Our DFT code, r²SCAN DFPT permittivity and Born charges with their ground state (8 atoms, 5×5×5 k-mesh, further k-points of its own for the field's response): 2.2 min on 4 vCPUs (Intel Xeon Platinum 8488C).", "Our DFT code, RPA@r²SCAN dielectric matrix at one q-point with its ground state (8 atoms, 4 k-points, 729 empty bands, 150 eV screening cutoff): 15 s on 16 vCPUs (AMD EPYC).", "Our DFT code, DD-RSH-CAM single point (8 atoms, 4×4×4 k-mesh): 51 s on 16 vCPUs (AMD EPYC).", "Our DFT code, DD-RSH-CAM's screened stand-in single point with band energies (8 atoms, 4×4×4 k-mesh, bands at 1 k-point): 60 s on 16 vCPUs (AMD EPYC).", "Our DFT code, r²SCAN single point (8 atoms, 4×4×4 k-mesh): 10 s on 4 vCPUs (AMD EPYC).", "Our DFT code, HSE06 single point with band energies (8 atoms, 4×4×4 k-mesh, bands at 1 k-point): 28 s on 16 vCPUs (AMD EPYC).", "Our DFT code, r²SCAN single point with band energies (8 atoms, 5×5×5 k-mesh, bands at 4 k-points): 7 s on 4 vCPUs (AMD EPYC).", "Our DFT code, r²SCAN DFPT Γ-point phonons, permittivity and Born charges with their ground state (8 atoms, 5×5×5 k-mesh, further k-points of its own for the field's response): 30 s on 16 vCPUs (AMD EPYC).", "pydefect, finite-size charge corrections, 15 runs: 2 to 3 s each on 4 vCPUs, summing to 38 s.", "Its runs, timed or not, include those on the perfect crystal, and the semilocal search for the defect's structures."]}}